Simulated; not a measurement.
{"formula": "Cu2ZnIn2S5", "space_group": "Cm", "property": "point defect", "of": {"defect": "F on S's site", "site": ["S", "2a", 0.4963, 0, 0.7749]}, "method": {"name": "r²SCAN supercell at one k-point, searched from several starting structures in PBEsol, corrected for its size, and set against HSE06's band edges", "program": "VASP 6.6.1, with our DFT code for the band edges and the permittivity, and pydefect 0.10.1 for the correction"}, "notes": ["F₂ is taken as no richer than at 1000 K and 1 bar, and all else is at 0 K.", "Only the nearest neighbours are listed, so longer bonds may be left out.", "The remaining notes are on the crystal's structure and ground state.", "r²SCAN puts Cu's and Ag's filled d levels too high, so such a compound's gap is typically 0.6 to 1.1 eV too narrow, and can close."], "values": {"host_band_gap_eV": 1.16, "stable_charges": [1, 0], "transition_levels": [{"charges": "+1/0", "above_valence_band_eV": 1.14, "below_conduction_band_eV": 0.02, "kind": "shallow donor"}], "formation_energy_with_fermi_level_at_valence_band_top_eV": {"+1": 0.32, "0": 1.46, "-1": 2.77}, "formation_energy_with_fermi_level_in_mid_gap_eV": 0.89, "growth_for_these_energies": {"favours_the_defect": "most", "chemical_potentials_from_elements_at_0_K_eV": {"F": -3.66, "S": -1.16}, "in_equilibrium_with": ["the phases into which the crystal would decompose, in its place", "elemental Cu", "solid CuInS₂ from the Materials Project", "solid InF₃ from the Materials Project", "solid InS from the Materials Project"]}}, "structure": {"cell": {"a": 20.263, "b": 3.91, "c": 5.477, "beta": 105.68}, "sites": [["Cu", "2a", 0, 0, 0], ["Cu", "2a", 0.1998, 0, 0.2017], ["Zn", "2a", 0.4062, 0, 0.4154], ["In", "2a", 0.5965, 0, 0.6031], ["In", "2a", 0.8025, 0, 0.8183], ["S", "2a", 0.1005, 0, 0.3269], ["S", "2a", 0.3004, 0, 0.5311], ["S", "2a", 0.4963, 0, 0.7749], ["S", "2a", 0.7001, 0, 0.98], ["S", "2a", 0.9073, 0, 0.1755]], "relaxed_in": "r²SCAN", "starting_structure": "a calculated one from the Materials Project"}, "ground_state": {"method": "r²SCAN", "program": "our DFT code", "energy_above_hull_meV_per_atom": 12, "magnetic_order": "none"}, "notes_on_the_results": {"notes": ["Charges from +1 to −1 were calculated, in a supercell of 50 atoms whose images lie 9.5 Å apart. There, at one mean-value k-point, away from Γ, VASP relaxed 13 defect structures with PBEsol, and then, with r²SCAN, the best at each charge that the defect held. A relaxation stops, often at its first step in the second functional, once it is predicted to gain under 4 meV more in the first or 8 meV in the second, and that gain is counted. One that runs out of steps may have up to 50 meV left. The size correction (after Kumagai and Oba) uses a static permittivity of 10.5 to 10.9 by axis, from our DFT code's perturbation theory with r²SCAN. That functional gives this crystal a direct gap of only 0.32 eV, so the permittivity is a rough one, from a coarse k-mesh that avoids the points of high symmetry. Of three sites it is on the one that is lowest at a charge of +1, by 0.04 and 0.31 eV in PBEsol. Its other charges were started only there, and on another site its levels may differ. Of the five sites that S has, only three were calculated.", "Aligned by the mean electrostatic potential, HSE06's valence-band top lies 0.69 eV below r²SCAN's, and its conduction-band bottom 0.13 eV above r²SCAN's, whose gap is 0.34 eV with the supercell's settings. Unless it is said below, a deep level stays put while those edges move, so its depth changes by that edge's shift.", "The level (+1/0) is shallow: no deeper state of its electron was found by a search that began in PBEsol, and a hydrogen-like model with a calculated band mass of 0.14 free-electron masses binds it by roughly 0.017 eV. No negative state was found to be stable in the gap (though the crossing (+1/−1) lies only 0.07 eV inside the conduction band).", "At a charge of +1, it has 1 Zn at 2.01 Å and 1 In at 2.13 Å, where S had 1 Zn at 2.29 Å, 2 Cu at 2.30 Å and 1 In at 2.46 Å (of which 2 Cu are now 3.29 to 3.40 Å away), and lies 0.7 Å off the site.", "At a charge of −1 it or the atoms near it can rearrange, but the best such structure that was found misses being stable by 0.16 eV where it comes nearest: it has 1 Zn at 1.92 Å and 1 Cu at 2.28 Å, where S had 1 Zn at 2.29 Å, 2 Cu at 2.30 Å and 1 In at 2.46 Å (of which 1 Cu is now 3.32 Å away and 1 In is now 2.80 Å away), and lies 1.2 Å off the site, and one In atom has moved 0.7 Å towards the defect's site.", "These energies put the crystal 12 meV per atom above its competing phases of other formulas, which is within the functional's error, so it is taken as level with them, which narrows the chemical potentials' range or fixes them."], "on_the_method": {"known_error": "Twenty donors' levels were 0.15 eV from measured ones on average, but the seven deeper than 0.1 eV were 0.4 off and the worst 1.4; formation energies were 0.5 eV off for Schottky and Frenkel pairs, nearly all in halides, and a like calculation of neutral oxygen vacancies was 0.8 eV off."}}, "run_times": {"this_property": ["Our DFT code, r²SCAN single point (10 atoms, 48 k-points): 11 s on 4 vCPUs (Intel Xeon 6975P-C).", "Our DFT code, HSE06 single point (10 atoms, 100 k-points): 2.9 min on 16 vCPUs (AMD EPYC).", "Our DFT code, r²SCAN single point with band energies (10 atoms, 100 k-points, bands at 4 k-points): 15 s on 4 vCPUs (AMD EPYC).", "Our DFT code, r²SCAN DFPT permittivity and Born charges with their ground state (10 atoms, 48 k-points): 2.2 min on 16 vCPUs (AMD EPYC).", "Our DFT code, r²SCAN DFPT Γ-point phonons with their ground state (10 atoms, 48 k-points): 14 min on 16 vCPUs (AMD EPYC).", "pydefect, finite-size charge corrections, 13 runs: 2 to 3 s each on 4 vCPUs, summing to 27 s.", "Its runs, timed or not, include those on the perfect crystal, and any on an element, but not those behind its hull of competing phases."]}}